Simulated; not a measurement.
{"formula": "TlSn2MoF8", "space_group": "P-1", "property": "relaxed structure and formation energy", "method": {"name": "r²SCAN+U (U = 2.7 eV on Mo)", "program": "our DFT code", "known_error": "On oxides and halides with a U in our tests, it missed measured formation enthalpies by 0.03 eV per atom and volumes by 1% on average. Its competing phases and elements may have used any of our builds. Put on one zero, their energies agreed within 0.13 meV per atom in nine of ten, but about one magnetic run in fifty ended in another state."}, "notes": ["DFT took every step of the relaxation. No distortion of lower symmetry was looked for, except any that an order of spins or orbitals brings, so the crystal may be unstable against one.", "The values with spin–orbit coupling rest on a further run, with no atom moved and the spins started along c. All the others leave it out. In our tests on six compounds, our DFT code and VASP differed by 0.01 eV per atom on average in the coupling's effect on the formation energy.", "The hull is built from a list of measured and predicted phases of these elements, in the same method. Most of those were relaxed by a learned potential and then loosely by DFT, which in a few left the potential's cell as it was.", "The energies of the metals with a U, and of O₂, F₂ and Cl₂, each have a shift that is fitted to measured formation enthalpies.", "In our tests on fluorides of Cr and Co, the method favoured the metal's higher valence by about 0.2 eV per metal atom, which bears on the energy above the hull.", "A label such as F1 counts that element's sites, in the structure's order.", "Our list of phases has no other structure of this formula, so none was compared.", "The gap in r²SCAN+U may be too narrow, but a U on Mo or W can also open a gap in a crystal that is really a metal.", "r²SCAN+U can choose the wrong magnetic order, or give one to a crystal that really has none."], "caution": "Some of these results are doubtful; see the notes after them.", "values": {"formation_energy_eV_per_atom": -2.45, "energy_above_hull_meV_per_atom": 27, "band_gap_eV": 2.66, "gap_is_direct": false, "least_direct_gap_eV": 2.79, "density_g_per_cm3": 5.6, "volume_Å3_per_atom": 17.04, "magnetic_order": "ferromagnetic", "kind_of_order_is_decided_in_this_method": false, "net_moment_μB_per_formula_unit": 3.0, "formation_energy_with_spin_orbit_eV_per_atom": -2.428, "band_gap_with_spin_orbit_eV": 2.53, "dimensions_of_bonding": 3, "is_polar": false, "nearest_neighbours_Å": {"Sn–F": 2.03, "Mo–F": 2.06, "Tl–F": 2.73}, "neighbours": {"Tl": "6 F (2 at 2.73, 2 at 2.86 and 2 at 3.00 Å) [2 more F at 3.34 Å]", "Sn": "5 F (4 at 2.03 to 2.31 and 1 at 2.84 Å) [1 more F at 3.04 Å]", "Mo": "6 F (2 at 2.06, 2 at 2.08 and 2 at 2.10 Å) [MoF₆ octahedron, angles 84 to 96°]", "F1 and F2": "1 Mo at 2.06 to 2.08 Å, 1 Sn at 2.28 to 2.31 Å (Mo–F–Sn 133 to 147°) and 1 Tl at 2.86 to 3.00 Å", "F3": "1 Mo at 2.10 Å and 2 Sn at 2.16 and 2.84 Å", "F4": "1 Sn at 2.03 Å and 1 Tl at 2.73 Å (Sn–F–Tl 149°)"}, "shortest_distances_of_other_pairs_Å": {"Tl–Sn": 3.62, "Sn–Mo": 3.99, "Sn–Sn": 4.0}, "lowest_mixture_of_other_formulas": [{"formula": "SnF2", "space_group": "Pbcn", "share_of_atoms": 0.5, "formation_energy_eV_per_atom": -2.42, "structure_is_from": "our own calculations"}, {"formula": "Tl2MoF5", "space_group": "C2/c", "share_of_atoms": 0.333, "formation_energy_eV_per_atom": -2.404, "structure_is_from": "Alexandria"}, {"formula": "MoF3", "space_group": "R-3c", "share_of_atoms": 0.167, "formation_energy_eV_per_atom": -2.795, "structure_is_from": "the Materials Project"}], "energy_above_that_mixture_meV_per_atom": 27}, "structure": {"cell": {"a": 4.871, "b": 5.176, "c": 8.215, "alpha": 81.47, "beta": 87, "gamma": 90.55}, "sites": [["Tl", "1a", 0, 0, 0], ["Sn", "2i", 0.4649, 0.4608, 0.746], ["Mo", "1b", 0, 0, 0.5], ["F", "2i", 0.1963, 0.8214, 0.3191], ["F", "2i", 0.2523, 0.8509, 0.6862], ["F", "2i", 0.2766, 0.319, 0.449], ["F", "2i", 0.2609, 0.4085, 0.105]], "relaxed_in": "r²SCAN+U (U = 2.7 eV on Mo)", "before_relaxation": {"source": "a calculated one from the Alexandria database", "space_group": "P-1", "cell": {"a": 5.322, "b": 5.329, "c": 8.093, "alpha": 84.65, "beta": 86.38, "gamma": 88.92}, "sites": [["Tl", "1a", 0, 0, 0], ["Sn", "2i", 0.4877, 0.4842, 0.7441], ["Mo", "1b", 0, 0, 0.5], ["F", "2i", 0.1643, 0.7852, 0.3139], ["F", "2i", 0.2244, 0.8394, 0.6902], ["F", "2i", 0.2783, 0.2814, 0.443], ["F", "2i", 0.3157, 0.3471, 0.0808]]}}, "notes_on_the_results": {"notes": ["The lowest orders that were compared lie within 1 meV per magnetic atom of each other, so in this method the crystal would order only below about 10 K, if at all, unless other pairs of spins couple more strongly.", "The crystal's relaxation moved far from the starting structure.", "Through its 6 F, Tl shares edges with 2 Mo, and corners with 6 Sn. Through its 5 F, Sn shares an edge with 1 Sn, and corners with 3 Tl and 4 Mo. Through its 6 F, Mo shares edges with 2 Tl, and corners with 8 Sn.", "The formation energy is relative to hcp Tl, grey Sn, Mo's fitted energy and F₂'s fitted energy.", "The SnF₂ in the mixture lies 4 meV per atom below a measured form, which is in space group C2/c (COD 1523455).", "The magnetic order is undecided, since the lowest states are too close to rank with confidence.", "The gap depends on the order: in r²SCAN+U and on the same k-points, another state, with opposed spins and no net moment, has a gap that is 0.20 eV wider.", "Occupations of the d shells' natural orbitals, out of 1 for each spin, with U = 2.7 eV on Mo: Mo, majority 0.99, 0.98 × 2, 0.23, 0.22 and minority 0.20, 0.19, 0.08 × 3.", "The band gap is indirect, from Γ to the zone-boundary point k = (0.5, 0.5, 0.5). Both edges of the gap belong to the majority spin. The least direct gap within one spin lies at the zone-boundary point k = (0.5, 0.5, 0.5). Here k is in the reciprocal axes of the conventional cell."]}, "run_times": {"relaxation_and_ground_state": ["The learned potential PET-MAD, first guess at the structure, which DFT may not use (12 atoms): 10 s on 4 vCPUs (Intel Xeon).", "Our DFT code, r²SCAN+U single point, 12 runs (12 atoms): from 6 s (36 k-points, spin-polarised, light settings) to 35 s (60 k-points, spin-polarised) on 4 vCPUs, summing to 3.2 min.", "Our DFT code, r²SCAN+U single point, 20 runs (spin-polarised, light settings): from 5 s (24 atoms, 16 k-points) to 22 s (24 atoms, 48 k-points) on 16 vCPUs, summing to 3.5 min.", "Our DFT code, r²SCAN+U relaxation, 12 runs (spin-polarised): from 11 s (12 atoms, 32 k-points, 2 steps) to 49 s (24 atoms, 98 k-points, 2 steps) on 16 vCPUs (Intel Xeon), summing to 6.2 min.", "Our DFT code, r²SCAN+U single point with band energies, 2 runs (12 atoms, 196 k-points, spin-polarised): 18 s (bands at 14 k-points) and 54 s (bands at 173 k-points) on 16 vCPUs (Intel Xeon).", "Our DFT code, r²SCAN+U single point with band energies (12 atoms, 32 k-points, bands at 17 k-points, spin-polarised): 22 s on 4 vCPUs (Intel Xeon).", "Our DFT code, r²SCAN+U+SOC single point with band energies, 2 runs (12 atoms, 32 k-points): 19 s (with a search for the band edges over many further k-points) and 25 s (bands at 17 k-points) on 16 vCPUs (Intel Xeon).", "Together these used 3.3 vCPU-hours."]}}